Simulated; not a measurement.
{"material": "amorphous Ge₁₇In₁₇Ga₁₄Te₅₂", "family": "infrared chalcogenide glasses", "design": {"base": "Te", "second": "Ge", "second_percent": 17, "third": "In", "third_percent": 17, "fourth": "Ga", "fourth_percent": 14}, "nominal_atomic_percent": {"Ga": 14.0, "Ge": 17.0, "In": 17.0, "Te": 52.0}, "method": "One cell of this glass, which learned potentials quenched from the melt and DFT then relaxed. One cell's values scatter about the glass's. The melts were cooled under a load, which was chosen to bring six trial glasses near their measured densities. So fast a quench leaves more disorder than a real glass has, and the composition may really crystallise or unmix. VASP then calculated the cells in r²SCAN+rVV10 at one k-point, without spin. A cell counts as relaxed if no force is over 0.15 eV/Å. A learned potential proposes how the ions follow a strain or a field, and directions in which it slides are pinned. That can leave one cell's modulus a fifth too high. The moduli are Voigt's averages, an upper bound. Neighbours are counted within 0.4 Å of the sum of their covalent radii but not across four-membered rings, and their means are over the atoms. The mean bond length averages each kind of bond's median. The formation energy is from the elements' crystals and molecules, whose runs had their own cutoff and k-meshes, with no correction. The electrons' responses are plain r²SCAN's. The spectrum is of independent electrons on a finer mesh, with the empty bands raised by HSE06's shift. Tauc's line is fitted where α is 100,000 to 400,000 per cm. The index is at 1550 nm, from that spectrum alone. The index leaves out the defects' absorption, below the Tauc gap or under 0.25 eV in r²SCAN. A nearly gapless cell's index can be a fifth from the others'.", "check_against_measurements": {"summary": "Against measurements on chalcogenide films and glasses, this method's mean error, and its root-mean-square error in a change, were: density 3% low and 4% (32 cases, and 1 with no value); Young's modulus 14% low and 20% (32 cases); index 7% high and 11% (18 cases); dielectric constant κ 4% high and 24% (8 cases, and 2 with no value); Tauc gap 22% low and 29% (27 cases). Over amorphous materials of all sorts, they were 1% high and 2% for 50 bond lengths, and 1% high and 13% for 53 coordination numbers. Between like materials the Tauc gap did no better than predicting no change. There were too few cases to judge dielectric constant κ. No formation energy or thermal conductivity was compared.", "properties": {"density": {"bar": "met", "least_change_taken_as_resolved": "10%"}, "Young's modulus": {"bar": "missed, with an error in a change of 20%, against a bar of 13% and 44% for predicting no change", "least_change_taken_as_resolved": "22%"}, "refractive index": {"bar": "missed, with an error in a change of 11%, against a bar of 3.5% and 22% for predicting no change", "least_change_taken_as_resolved": "13%"}, "mean bond length": {"bar": "missed, with an error in a change of 2.7% among films, against a bar of 2% and 22% for predicting no change", "least_change_taken_as_resolved": "4%"}, "mean coordination number": {"bar": "missed, with an error in a change of 13% (15% among films), against a bar of 10% and 69% for predicting no change", "least_change_taken_as_resolved": "17%"}}, "failed": {"Tauc gap, between like materials": "an error in a change of 29%, against a bar of 9% and 24% for predicting no change"}}, "atoms_in_the_cell": {"Ga": 14, "Ge": 17, "In": 16, "Te": 51}, "density_g_per_cm3": 5.62, "youngs_modulus_gpa": 32.174, "mean_coordination": 3.204, "mean_bond_length_angstrom": 2.754, "formation_energy_ev_per_atom": -0.188, "bulk_modulus_gpa": 24.151, "shear_modulus_gpa": 12.588, "failures": [], "structure_from_the_learned_potential": {"cubic_cell_side_angstrom": 14.58, "positions_angstrom": {"Ga": [[0.676, 4.004, 0.614], [3.287, 9.45, 9.56], [10.111, 4.529, 11.809], [1.085, 0.998, 13.219], [6.737, 7.662, 8.671], [6.114, 0.396, 9.85], [0.533, 3.714, 5.267], [12.55, 9.986, 13.687], [0.628, 12.247, 0.79], [11.216, 4.278, 4.028], [3.756, 4.433, 3.333], [10.27, 2.346, 9.563], [8.628, 14.319, 0.894], [10.457, 6.898, 0.338]], "Ge": [[11.498, 13.778, 8.893], [1.742, 0.71, 2.13], [4.613, 11.007, 1.274], [13.716, 3.354, 10.37], [4.958, 3.304, 12.025], [3.787, 12.045, 4.81], [7.459, 11.824, 3.832], [11.716, 12.371, 2.179], [1.819, 1.73, 4.544], [6.086, 7.242, 5.223], [2.674, 2.848, 12.913], [6.271, 9.767, 12.395], [5.903, 0.57, 4.561], [5.764, 8.939, 0.1], [1.644, 5.484, 4.029], [11.55, 11.63, 4.618], [5.171, 13.461, 6.307]], "In": [[9.782, 10.32, 1.292], [4.582, 5.914, 11.761], [7.65, 11.177, 9.308], [2.152, 9.001, 13.648], [13.584, 9.677, 7.958], [11.63, 5.273, 7.743], [2.418, 1.163, 8.718], [8.842, 6.967, 5.418], [10.846, 8.368, 10.521], [7.752, 12.152, 12.289], [7.163, 1.751, 13.135], [3.102, 5.98, 7.499], [1.156, 11.859, 5.202], [0.23, 12.006, 11.243], [7.999, 3.816, 2.56], [8.871, 0.405, 5.414]], "Te": [[1.727, 10.014, 1.633], [11.967, 11.253, 9.65], [8.083, 7.931, 1.107], [0.953, 4.814, 12.685], [13.072, 2.538, 4.212], [5.297, 10.112, 3.751], [5.277, 9.675, 7.913], [3.801, 10.654, 11.869], [6.716, 1.541, 1.418], [14.309, 13.328, 3.034], [4.794, 2.672, 9.455], [12.224, 8.642, 1.367], [5.507, 14.161, 12.261], [10.048, 10.084, 12.723], [11.64, 13.735, 6.27], [12.979, 12.542, 13.981], [1.481, 10.955, 8.369], [9.226, 4.801, 9.285], [7.527, 12.341, 6.561], [3.194, 2.991, 1.078], [9.456, 14.436, 12.964], [10.538, 4.44, 1.461], [4.344, 13.317, 8.793], [8.925, 3.585, 5.232], [0.25, 0.819, 10.646], [12.324, 2.509, 7.913], [2.411, 13.474, 13.955], [8.658, 0.372, 8.922], [7.372, 11.997, 0.793], [7.998, 4.414, 13.217], [0.217, 6.145, 1.975], [1.114, 0.01, 6.425], [13.219, 7.13, 9.191], [2.484, 7.614, 5.313], [6.964, 7.453, 11.276], [11.59, 2.356, 11.899], [13.563, 9.898, 5.148], [2.512, 7.03, 10.07], [4.264, 2.595, 5.261], [1.185, 3.919, 7.823], [11.657, 6.413, 12.623], [14.399, 8.953, 12.13], [9.426, 9.987, 4.282], [5.942, 5.484, 7.34], [10.505, 0.115, 2.602], [9.161, 8.636, 8.157], [5.921, 5.79, 2.88], [13.933, 1.738, 0.485], [4.186, 13.799, 2.876], [3.971, 6.956, 14.368], [11.713, 6.572, 5.21]]}}, "structure_relaxed_by_dft": {"cubic_cell_side_angstrom": 14.611, "positions_angstrom": {"Ga": [[0.742, 3.96, 0.533], [3.299, 9.461, 9.51], [10.17, 4.617, 11.974], [1.03, 0.958, 13.175], [6.77, 7.745, 8.538], [6.111, 0.427, 9.861], [0.588, 3.632, 5.269], [12.565, 9.918, 13.741], [0.624, 12.235, 0.785], [11.252, 4.353, 4.085], [3.742, 4.33, 3.225], [10.257, 2.429, 9.618], [8.721, 14.359, 0.936], [10.539, 6.898, 0.471]], "Ge": [[11.621, 13.865, 9.013], [1.74, 0.636, 2.07], [4.557, 11.124, 1.284], [13.711, 3.395, 10.362], [4.921, 3.299, 11.997], [3.823, 12.014, 4.856], [7.527, 11.999, 3.792], [11.86, 12.371, 2.243], [1.874, 1.682, 4.48], [5.884, 7.284, 5.107], [2.601, 2.826, 12.766], [6.349, 9.788, 12.467], [5.999, 0.521, 4.476], [5.81, 8.947, 0.156], [1.65, 5.425, 3.985], [11.663, 11.6, 4.698], [5.235, 13.497, 6.307]], "In": [[9.801, 10.363, 1.308], [4.657, 5.962, 11.693], [7.767, 11.192, 9.285], [2.217, 9.038, 13.659], [13.502, 9.695, 8.161], [11.59, 5.404, 7.731], [2.361, 1.136, 8.667], [8.704, 6.984, 5.199], [10.505, 8.188, 10.583], [7.757, 12.191, 12.395], [7.208, 1.806, 13.167], [3.141, 5.969, 7.474], [1.165, 11.79, 5.332], [0.249, 12.125, 11.358], [8.009, 3.856, 2.584], [8.96, 0.531, 5.719]], "Te": [[1.759, 10.01, 1.64], [11.907, 11.367, 9.836], [8.121, 7.898, 1.232], [0.913, 4.799, 12.604], [13.056, 2.561, 4.288], [5.399, 10.174, 3.707], [5.255, 9.743, 7.845], [3.894, 10.651, 11.842], [6.79, 1.541, 1.439], [14.404, 13.313, 3.063], [4.754, 2.657, 9.404], [12.292, 8.631, 1.459], [5.531, 14.25, 12.286], [9.997, 10.089, 12.937], [11.712, 13.656, 6.383], [12.991, 12.487, 14.031], [1.429, 10.952, 8.398], [9.246, 4.914, 9.424], [7.589, 12.357, 6.535], [3.258, 2.93, 0.953], [9.474, 14.49, 12.992], [10.589, 4.411, 1.517], [4.372, 13.354, 8.772], [8.919, 3.749, 5.28], [0.139, 0.78, 10.564], [12.228, 2.604, 7.892], [2.378, 13.453, 13.921], [8.692, 0.356, 9.14], [7.353, 12.107, 0.82], [8.005, 4.491, 13.346], [0.241, 6.086, 1.915], [1.068, 0.006, 6.36], [13.199, 7.104, 9.294], [2.531, 7.569, 5.238], [7.032, 7.538, 11.194], [11.585, 2.397, 11.929], [13.615, 9.809, 5.318], [2.509, 7.043, 10.035], [4.342, 2.549, 5.179], [1.222, 3.908, 7.825], [11.751, 6.451, 12.833], [14.48, 9.029, 12.145], [9.444, 10.098, 4.281], [5.977, 5.52, 7.272], [10.452, 14.599, 2.808], [9.135, 8.684, 7.841], [5.856, 5.779, 2.804], [13.964, 1.732, 0.464], [4.173, 13.774, 2.865], [4.034, 6.95, 14.342], [11.675, 6.694, 5.185]]}}, "run_times": ["melt and quench on a learned NEP in LAMMPS, and an anneal on PET-MAD-S 1.6, 6 runs (98 to 102 atoms): 704 to 1,398 s each on 4 vCPUs (AMD EPYC, Intel Xeon).", "r²SCAN+rVV10 relaxation in VASP, 6 runs (98 to 102 atoms): 615 to 1,875 s each on 16 vCPUs (AMD EPYC, Intel Xeon).", "r²SCAN response to a field in VASP, 3 runs (98 to 102 atoms): 3,408 to 3,799 s each on 16 vCPUs (AMD EPYC).", "r²SCAN+rVV10 force constants in VASP, 3 runs (98 to 102 atoms): 780 to 1,058 s each on 16 vCPUs (AMD EPYC).", "r²SCAN+rVV10 elastic constants in VASP, 6 runs (98 to 102 atoms): 712 to 1,709 s each on 16 vCPUs (AMD EPYC).", "HSE06 levels in VASP, 4 runs (98 to 102 atoms): 191 to 453 s each on 16 vCPUs (AMD EPYC, Intel Xeon).", "r²SCAN optical spectrum in VASP, 4 runs (98 to 102 atoms): 421 to 755 s each on 16 vCPUs (AMD EPYC).", "r²SCAN response to a field in VASP, with no result: 76 s on 16 vCPUs (AMD EPYC)."]}